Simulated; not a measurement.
{"material": "amorphous Sc₀.₆Ga₀.₄O₁.₅ on GaN", "family": "amorphous insulators on GaN and silicon carbide", "design": {"channel": "GaN", "host": "Sc", "guest": "Ga", "share": 0.4, "nitrogen": 0}, "what": "one periodic stack of amorphous Sc₀.₆Ga₀.₄O₁.₅ and GaN(0001), with two interfaces", "formula": "Ga139Sc29H18N120O81", "method": "Quenched from the melt with the learned potential PET-MAD, and partly relaxed in r²SCAN with the channel's inner planes held. The barriers use this stack's line-up, HSE06 edges for the channel, and dielectric-dependent PBE0 edges for the vibrating glass. The channel is two mirrored halves, whose backs are capped with hydrogen and face each other across a gap.", "check_against_measurements": {"summary": "Barriers for holes were compared with 18 photoemission values from three groups, mostly of simple oxides on GaN. A change of insulator within one group's values was 0.63 eV off, against 1.03 eV for predicting no change, but among the metal oxides alone it was hardly better than predicting no change. Barriers for electrons failed the same check (1.6 eV off, no better than no change), and oxynitrides, the interface's own dipole and the other properties are unchecked.", "properties": {"barrier for holes": {"bar": "missed, with an error in a change of 0.63 eV, where 0.5 was allowed and predicting no change gives 1.03", "least_change_taken_as_resolved": "0.65 eV"}}, "failed": {"barrier for electrons": "an error in a change of 1.63 eV, against a bar of 0.50 and 1.60 for predicting no change"}}, "known_limit": "Against 12 measured cases on GaN and SiC, ten of this method's conduction edges were within about 0.8 eV, as often high as low. MgO's was about 3 eV too low, and that of an oxide of Al and Ti 1.5 eV too high. So a change in the barrier for electrons between insulators was no better than predicting none.", "caveats": ["By our own rule, a cell is partly crystallised if its cations' strongest Bragg peak is over half a perfect crystal's. Glassy ones have 0.15 to 0.4 of it, and some lie between.", "The hybrid's gaps of these glasses can miss those of real films by about 2 eV either way. Silica's is 9.9 eV against a measured 8.9 (Afanas'ev and Stesmans, 2000), and MgO's barriers on GaN are 2.3 eV for holes and 0.1 for electrons, against a measured 1.2 and 2.8 (Supardan and colleagues, 2019)."], "quench_ps": 13.8, "partly_crystallised": false, "strongest_bragg_peak_of_the_cations": 0.214, "barriers_ev": {"electrons": 1.354, "holes": 0.921}, "r2scan_gap_at_one_k_point_ev": 2.261, "largest_force_left_ev_angstrom": 0.066, "structure_from_learned_potential": {"lattice_angstrom": [[9.567, 5.524, 0.0], [-9.567, 5.524, 0.0], [0.0, 0.0, 46.556]], "sites_fractional": [["Ga", 0.0005, 0.5028, 0.6024], ["Ga", 0.1663, 0.8328, 0.6038], ["Ga", 0.9964, 0.9998, 0.6029], ["Ga", 0.1656, 0.3341, 0.6041], ["Ga", 0.3314, 0.664, 0.5998], ["Ga", 0.3316, 0.1661, 0.6042], ["Ga", 0.4989, 0.5008, 0.6049], ["Ga", 0.6655, 0.8324, 0.6008], ["Ga", 0.5005, 0.003, 0.6], ["Ga", 0.668, 0.336, 0.6025], ["Ga", 0.8319, 0.6657, 0.6027], ["Ga", 0.8312, 0.1647, 0.6033], ["N", 0.1654, 0.6681, 0.5884], ["N", 0.3307, 0.9999, 0.5889], ["N", 0.1658, 0.1667, 0.59], ["N", 0.333, 0.4973, 0.5887], ["N", 0.4993, 0.8344, 0.5878], ["N", 0.4983, 0.3335, 0.5902], ["N", 0.6646, 0.6649, 0.5889], ["N", 0.8319, 0.9997, 0.5884], ["N", 0.6684, 0.1699, 0.5885], ["N", 0.8334, 0.5002, 0.5886], ["N", 0.9995, 0.8334, 0.5896], ["N", 0.9985, 0.3337, 0.5895], ["Ga", 0.166, 0.6671, 0.5466], ["Ga", 0.3322, 0.9999, 0.547], ["Ga", 0.1668, 0.1669, 0.5476], ["Ga", 0.3335, 0.4988, 0.547], ["Ga", 0.5002, 0.8335, 0.5462], ["Ga", 0.4995, 0.3335, 0.5476], ["Ga", 0.6661, 0.6657, 0.547], ["Ga", 0.8335, 0.0003, 0.5467], ["Ga", 0.6678, 0.1677, 0.5467], ["Ga", 0.8335, 0.5, 0.5469], ["Ga", 0.0, 0.8333, 0.5474], ["Ga", 0.0001, 0.3334, 0.5474], ["N", 0.0, 0.5, 0.5331], ["N", 0.1667, 0.8333, 0.5331], ["N", 0.0, 0.0, 0.5331], ["N", 0.1667, 0.3333, 0.5331], ["N", 0.3333, 0.6667, 0.5331], ["N", 0.3333, 0.1667, 0.5331], ["N", 0.5, 0.5, 0.5331], ["N", 0.6667, 0.8333, 0.5331], ["N", 0.5, 0.0, 0.5331], ["N", 0.6667, 0.3333, 0.5331], ["N", 0.8333, 0.6667, 0.5331], ["N", 0.8333, 0.1667, 0.5331], ["Ga", 0.0, 0.5, 0.4911], ["Ga", 0.1667, 0.8333, 0.4911], ["Ga", 0.0, 0.0, 0.4911], ["Ga", 0.1667, 0.3333, 0.4911], ["Ga", 0.3333, 0.6667, 0.4911], ["Ga", 0.3333, 0.1667, 0.4911], ["Ga", 0.5, 0.5, 0.4911], ["Ga", 0.6667, 0.8333, 0.4911], ["Ga", 0.5, 0.0, 0.4911], ["Ga", 0.6667, 0.3333, 0.4911], ["Ga", 0.8333, 0.6667, 0.4911], ["Ga", 0.8333, 0.1667, 0.4911], ["N", 0.1667, 0.6667, 0.4773], ["N", 0.3333, 1.0, 0.4773], ["N", 0.1667, 0.1667, 0.4773], ["N", 0.3333, 0.5, 0.4773], ["N", 0.5, 0.8333, 0.4773], ["N", 0.5, 0.3333, 0.4773], ["N", 0.6667, 0.6667, 0.4773], ["N", 0.8333, 1.0, 0.4773], ["N", 0.6667, 0.1667, 0.4773], ["N", 0.8333, 0.5, 0.4773], ["N", 0.0, 0.8333, 0.4773], ["N", 1.0, 0.3333, 0.4773], ["Ga", 0.1667, 0.6667, 0.4353], ["Ga", 0.3333, 1.0, 0.4353], ["Ga", 0.1667, 0.1667, 0.4353], ["Ga", 0.3333, 0.5, 0.4353], ["Ga", 0.5, 0.8333, 0.4353], ["Ga", 0.5, 0.3333, 0.4353], ["Ga", 0.6667, 0.6667, 0.4353], ["Ga", 0.8333, 1.0, 0.4353], ["Ga", 0.6667, 0.1667, 0.4353], ["Ga", 0.8333, 0.5, 0.4353], ["Ga", 0.0, 0.8333, 0.4353], ["Ga", 1.0, 0.3333, 0.4353], ["N", 0.0, 0.5, 0.4216], ["N", 0.1667, 0.8333, 0.4216], ["N", 0.0, 0.0, 0.4216], ["N", 0.1667, 0.3333, 0.4216], ["N", 0.3333, 0.6667, 0.4216], ["N", 0.3333, 0.1667, 0.4216], ["N", 0.5, 0.5, 0.4216], ["N", 0.6667, 0.8333, 0.4216], ["N", 0.5, 0.0, 0.4216], ["N", 0.6667, 0.3333, 0.4216], ["N", 0.8333, 0.6667, 0.4216], ["N", 0.8333, 0.1667, 0.4216], ["Ga", 0.0, 0.5, 0.3795], ["Ga", 0.1667, 0.8333, 0.3795], ["Ga", 0.0, 0.0, 0.3795], ["Ga", 0.1667, 0.3333, 0.3795], ["Ga", 0.3333, 0.6667, 0.3795], ["Ga", 0.3333, 0.1667, 0.3795], ["Ga", 0.5, 0.5, 0.3795], ["Ga", 0.6667, 0.8333, 0.3795], ["Ga", 0.5, 0.0, 0.3795], ["Ga", 0.6667, 0.3333, 0.3795], ["Ga", 0.8333, 0.6667, 0.3795], ["Ga", 0.8333, 0.1667, 0.3795], ["N", 0.1667, 0.6667, 0.3658], ["N", 0.3333, 1.0, 0.3658], ["N", 0.1667, 0.1667, 0.3658], ["N", 0.3333, 0.5, 0.3658], ["N", 0.5, 0.8333, 0.3658], ["N", 0.5, 0.3333, 0.3658], ["N", 0.6667, 0.6667, 0.3658], ["N", 0.8333, 1.0, 0.3658], ["N", 0.6667, 0.1667, 0.3658], ["N", 0.8333, 0.5, 0.3658], ["N", 0.0, 0.8333, 0.3658], ["N", 1.0, 0.3333, 0.3658], ["H", 0.3333, 1.0, 0.3439], ["H", 0.1667, 0.1667, 0.3439], ["H", 0.3333, 0.5, 0.3439], ["H", 0.5, 0.8333, 0.3439], ["H", 0.6667, 0.6667, 0.3439], ["H", 0.6667, 0.1667, 0.3439], ["H", 0.8333, 0.5, 0.3439], ["H", 0.0, 0.8333, 0.3439], ["H", 1.0, 0.3333, 0.3439], ["Ga", 0.0058, 0.4958, 0.999], ["Ga", 0.1739, 0.8321, 0.0028], ["Ga", 0.002, 0.9965, 0.0025], ["Ga", 0.1719, 0.333, 0.0003], ["Ga", 0.3368, 0.6631, 0.9973], ["Ga", 0.3365, 0.1669, 0.0016], ["Ga", 0.5061, 0.501, 0.0002], ["Ga", 0.6691, 0.8309, 0.998], ["Ga", 0.5047, 0.9991, 0.9996], ["Ga", 0.6703, 0.3337, 0.0001], ["Ga", 0.8391, 0.6684, 0.0012], ["Ga", 0.8373, 0.1657, 0.0007], ["N", 0.1722, 0.6631, 0.0138], ["N", 0.3402, 0.0022, 0.0142], ["N", 0.1695, 0.1662, 0.0145], ["N", 0.3386, 0.4999, 0.013], ["N", 0.5018, 0.8304, 0.0125], ["N", 0.5036, 0.3344, 0.014], ["N", 0.6702, 0.6667, 0.0138], ["N", 0.833, 0.996, 0.0134], ["N", 0.6695, 0.1663, 0.0138], ["N", 0.8391, 0.4997, 0.0128], ["N", 0.0057, 0.8315, 0.0153], ["N", 0.0049, 0.3305, 0.0144], ["Ga", 0.1676, 0.6653, 0.0556], ["Ga", 0.3348, 0.0006, 0.0561], ["Ga", 0.1672, 0.1672, 0.0562], ["Ga", 0.334, 0.5005, 0.0553], ["Ga", 0.5, 0.8324, 0.0549], ["Ga", 0.5008, 0.334, 0.0559], ["Ga", 0.667, 0.6671, 0.0557], ["Ga", 0.8324, 0.9991, 0.0556], ["Ga", 0.6668, 0.1665, 0.0557], ["Ga", 0.8345, 0.4999, 0.0553], ["Ga", 0.0006, 0.8329, 0.0566], ["Ga", 0.0007, 0.3331, 0.0558], ["N", 0.0, 0.5, 0.0695], ["N", 0.1667, 0.8333, 0.0695], ["N", 0.0, 0.0, 0.0695], ["N", 0.1667, 0.3333, 0.0695], ["N", 0.3333, 0.6667, 0.0695], ["N", 0.3333, 0.1667, 0.0695], ["N", 0.5, 0.5, 0.0695], ["N", 0.6667, 0.8333, 0.0695], ["N", 0.5, 0.0, 0.0695], ["N", 0.6667, 0.3333, 0.0695], ["N", 0.8333, 0.6667, 0.0695], ["N", 0.8333, 0.1667, 0.0695], ["Ga", 0.0, 0.5, 0.1116], ["Ga", 0.1667, 0.8333, 0.1116], ["Ga", 0.0, 0.0, 0.1116], ["Ga", 0.1667, 0.3333, 0.1116], ["Ga", 0.3333, 0.6667, 0.1116], ["Ga", 0.3333, 0.1667, 0.1116], ["Ga", 0.5, 0.5, 0.1116], ["Ga", 0.6667, 0.8333, 0.1116], ["Ga", 0.5, 0.0, 0.1116], ["Ga", 0.6667, 0.3333, 0.1116], ["Ga", 0.8333, 0.6667, 0.1116], ["Ga", 0.8333, 0.1667, 0.1116], ["N", 0.1667, 0.6667, 0.1253], ["N", 0.3333, 1.0, 0.1253], ["N", 0.1667, 0.1667, 0.1253], ["N", 0.3333, 0.5, 0.1253], ["N", 0.5, 0.8333, 0.1253], ["N", 0.5, 0.3333, 0.1253], ["N", 0.6667, 0.6667, 0.1253], ["N", 0.8333, 1.0, 0.1253], ["N", 0.6667, 0.1667, 0.1253], ["N", 0.8333, 0.5, 0.1253], ["N", 0.0, 0.8333, 0.1253], ["N", 1.0, 0.3333, 0.1253], ["Ga", 0.1667, 0.6667, 0.1674], ["Ga", 0.3333, 1.0, 0.1674], ["Ga", 0.1667, 0.1667, 0.1674], ["Ga", 0.3333, 0.5, 0.1674], ["Ga", 0.5, 0.8333, 0.1674], ["Ga", 0.5, 0.3333, 0.1674], ["Ga", 0.6667, 0.6667, 0.1674], ["Ga", 0.8333, 1.0, 0.1674], ["Ga", 0.6667, 0.1667, 0.1674], ["Ga", 0.8333, 0.5, 0.1674], ["Ga", 0.0, 0.8333, 0.1674], ["Ga", 1.0, 0.3333, 0.1674], ["N", 0.0, 0.5, 0.1811], ["N", 0.1667, 0.8333, 0.1811], ["N", 0.0, 0.0, 0.1811], ["N", 0.1667, 0.3333, 0.1811], ["N", 0.3333, 0.6667, 0.1811], ["N", 0.3333, 0.1667, 0.1811], ["N", 0.5, 0.5, 0.1811], ["N", 0.6667, 0.8333, 0.1811], ["N", 0.5, 0.0, 0.1811], ["N", 0.6667, 0.3333, 0.1811], ["N", 0.8333, 0.6667, 0.1811], ["N", 0.8333, 0.1667, 0.1811], ["Ga", 0.0, 0.5, 0.2231], ["Ga", 0.1667, 0.8333, 0.2231], ["Ga", 0.0, 0.0, 0.2231], ["Ga", 0.1667, 0.3333, 0.2231], ["Ga", 0.3333, 0.6667, 0.2231], ["Ga", 0.3333, 0.1667, 0.2231], ["Ga", 0.5, 0.5, 0.2231], ["Ga", 0.6667, 0.8333, 0.2231], ["Ga", 0.5, 0.0, 0.2231], ["Ga", 0.6667, 0.3333, 0.2231], ["Ga", 0.8333, 0.6667, 0.2231], ["Ga", 0.8333, 0.1667, 0.2231], ["N", 0.1667, 0.6667, 0.2369], ["N", 0.3333, 1.0, 0.2369], ["N", 0.1667, 0.1667, 0.2369], ["N", 0.3333, 0.5, 0.2369], ["N", 0.5, 0.8333, 0.2369], ["N", 0.5, 0.3333, 0.2369], ["N", 0.6667, 0.6667, 0.2369], ["N", 0.8333, 1.0, 0.2369], ["N", 0.6667, 0.1667, 0.2369], ["N", 0.8333, 0.5, 0.2369], ["N", 0.0, 0.8333, 0.2369], ["N", 1.0, 0.3333, 0.2369], ["H", 0.3333, 1.0, 0.2588], ["H", 0.1667, 0.1667, 0.2588], ["H", 0.3333, 0.5, 0.2588], ["H", 0.5, 0.8333, 0.2588], ["H", 0.6667, 0.6667, 0.2588], ["H", 0.6667, 0.1667, 0.2588], ["H", 0.8333, 0.5, 0.2588], ["H", 0.0, 0.8333, 0.2588], ["H", 1.0, 0.3333, 0.2588], ["Sc", 0.0786, 0.2054, 0.7244], ["O", 0.0134, 0.5566, 0.7546], ["Ga", 0.3441, 0.9336, 0.78], ["O", 0.1811, 0.5021, 0.6883], ["O", 0.4985, 0.5988, 0.6988], ["Sc", 0.0407, 0.9642, 0.7715], ["O", 0.4629, 0.1136, 0.7596], ["Sc", 0.926, 0.8584, 0.8337], ["O", 0.7531, 0.5638, 0.6944], ["O", 0.6518, 0.3247, 0.9606], ["O", 0.1873, 0.3242, 0.9598], ["Sc", 0.3266, 0.4472, 0.6728], ["O", 0.6488, 0.0151, 0.9078], ["O", 0.0226, 0.992, 0.9635], ["O", 0.7339, 0.6451, 0.9053], ["Ga", 0.906, 0.674, 0.8909], ["O", 0.6513, 0.3154, 0.8053], ["O", 0.6667, 0.7589, 0.7444], ["O", 0.5072, 0.3783, 0.7495], ["O", 0.8833, 0.958, 0.7991], ["O", 0.1276, 0.4827, 0.9074], ["O", 0.1858, 0.8885, 0.7591], ["Sc", 0.9266, 0.147, 0.8249], ["O", 0.8399, 0.1794, 0.9615], ["Sc", 0.1654, 0.651, 0.9346], ["O", 0.5248, 0.5031, 0.9588], ["O", 0.5716, 0.8356, 0.7951], ["O", 0.9548, 0.4801, 0.8081], ["Sc", 0.3642, 0.1938, 0.7242], ["O", 0.08, 0.3636, 0.7439], ["Ga", 0.8193, 0.4943, 0.6614], ["Sc", 0.7915, 0.4809, 0.8311], ["Sc", 0.5008, 0.2744, 0.8768], ["O", 0.1662, 0.9936, 0.9212], ["O", 0.6542, 0.8328, 0.6411], ["O", 0.1655, 0.3493, 0.6433], ["Sc", 0.7404, 0.9601, 0.77], ["O", 0.6093, 0.4611, 0.8568], ["O", 0.9859, 0.992, 0.6428], ["Sc", 0.1087, 0.0559, 0.8829], ["O", 0.1263, 0.9389, 0.8106], ["O", 0.7718, 0.3225, 0.7464], ["O", 0.1082, 0.6891, 0.7059], ["O", 0.3401, 0.6476, 0.957], ["Ga", 0.855, 0.0156, 0.6643], ["Sc", 0.177, 0.5663, 0.7296], ["O", 0.8846, 0.6719, 0.8146], ["O", 0.8475, 0.7073, 0.9622], ["O", 0.5141, 0.0075, 0.6402], ["O", 0.1652, 0.8308, 0.6442], ["O", 0.3053, 0.1304, 0.8635], ["O", 0.7403, 0.8643, 0.6906], ["O", 0.3324, 0.1452, 0.6444], ["O", 0.3539, 0.2437, 0.8048], ["O", 0.0128, 0.0654, 0.8488], ["Ga", 0.6856, 0.6721, 0.9417], ["O", 0.2578, 0.0125, 0.7023], ["O", 0.6522, 0.8077, 0.9581], ["O", 0.0151, 0.693, 0.9217], ["O", 0.3791, 0.6693, 0.7426], ["Sc", 0.5822, 0.6142, 0.872], ["O", 0.6857, 0.021, 0.8432], ["O", 0.911, 0.2621, 0.8586], ["Ga", 0.2901, 0.0779, 0.8259], ["Sc", 0.9934, 0.3354, 0.6664], ["Sc", 0.3562, 0.4925, 0.9302], ["Sc", 0.0069, 0.3087, 0.9363], ["Sc", 0.189, 0.6796, 0.6669], ["O", 0.454, 0.6639, 0.8408], ["O", 0.7294, 0.781, 0.8512], ["Sc", 0.935, 0.3532, 0.7751], ["O", 0.077, 0.2841, 0.7997], ["Sc", 0.5097, 0.1647, 0.6619], ["O", 0.4966, 0.6584, 0.9093], ["O", 0.8415, 0.2899, 0.91], ["O", 0.3349, 0.826, 0.9164], ["O", 0.3379, 0.679, 0.6393], ["O", 0.3376, 0.177, 0.9609], ["O", 0.0362, 0.4837, 0.9609], ["O", 0.5074, 0.1807, 0.9159], ["O", 0.9384, 0.7775, 0.7471], ["O", 0.4268, 0.3719, 0.9099], ["O", 0.1965, 0.1642, 0.756], ["Ga", 0.24, 0.3033, 0.7854], ["O", 0.8077, 0.6386, 0.6416], ["Ga", 0.111, 0.8459, 0.721], ["Sc", 0.3443, 0.9909, 0.9333], ["O", 0.9055, 0.53, 0.8698], ["Ga", 0.0291, 0.8364, 0.9457], ["Ga", 0.4959, 0.8399, 0.6523], ["O", 0.995, 0.8854, 0.6963], ["Sc", 0.4954, 0.5562, 0.7427], ["O", 0.4959, 0.5103, 0.6448], ["Ga", 0.8437, 0.8439, 0.7221], ["Ga", 0.5092, 0.2826, 0.7814], ["Sc", 0.6642, 0.6556, 0.6692], ["Ga", 0.5009, 0.3201, 0.9412], ["O", 0.6285, 0.9971, 0.7373], ["O", 0.5409, 0.1994, 0.7034], ["O", 0.9964, 0.8443, 0.8733], ["O", 0.2808, 0.2967, 0.7034], ["Sc", 0.3855, 0.6611, 0.7992], ["O", 0.6339, 0.2142, 0.8586], ["O", 0.5096, 0.9983, 0.9594], ["Sc", 0.5141, 0.834, 0.9291], ["O", 0.3704, 0.4889, 0.7805], ["Sc", 0.8569, 0.504, 0.7228], ["Sc", 0.5377, 0.8093, 0.716], ["Sc", 0.1443, 0.9811, 0.665], ["Ga", 0.7335, 0.1377, 0.8772], ["Ga", 0.6215, 0.1587, 0.7344], ["O", 0.1836, 0.8331, 0.9632], ["O", 0.964, 0.1659, 0.6896], ["Ga", 0.1611, 0.1454, 0.9434], ["O", 0.7763, 0.1492, 0.7937], ["O", 0.429, 0.0305, 0.8145], ["Sc", 0.0435, 0.6748, 0.7901], ["O", 0.8405, 0.1566, 0.6428], ["O", 0.9198, 0.0181, 0.7434], ["O", 0.671, 0.3336, 0.6429], ["O", 0.411, 0.8191, 0.6871], ["O", 0.001, 0.5172, 0.6427], ["Ga", 0.9716, 0.4158, 0.8823], ["Sc", 0.6801, 0.172, 0.9376], ["Ga", 0.6149, 0.8355, 0.834], ["O", 0.8774, 0.4065, 0.6895], ["O", 0.0796, 0.184, 0.9126], ["O", 0.2615, 0.747, 0.7939], ["Ga", 0.6309, 0.1417, 0.82]]}, "structure_after_r2scan": {"lattice_angstrom": [[9.567, 5.524, 0.0], [-9.567, 5.524, 0.0], [0.0, 0.0, 46.556]], "sites_fractional": [["Ga", 0.9976, 0.5023, 0.6025], ["Ga", 0.1639, 0.8329, 0.6038], ["Ga", 0.9935, 0.9995, 0.6029], ["Ga", 0.1633, 0.3344, 0.6041], ["Ga", 0.3287, 0.6637, 0.6], ["Ga", 0.3287, 0.1652, 0.6043], ["Ga", 0.4965, 0.5007, 0.6049], ["Ga", 0.663, 0.8321, 0.6008], ["Ga", 0.4984, 0.003, 0.5999], ["Ga", 0.6654, 0.3354, 0.6025], ["Ga", 0.8293, 0.6654, 0.6028], ["Ga", 0.8292, 0.1648, 0.6032], ["N", 0.163, 0.6678, 0.5885], ["N", 0.3288, 0.9998, 0.5888], ["N", 0.1634, 0.1666, 0.5901], ["N", 0.3309, 0.4976, 0.5888], ["N", 0.4968, 0.834, 0.5878], ["N", 0.4959, 0.3331, 0.5903], ["N", 0.6624, 0.6648, 0.5889], ["N", 0.8294, 0.9995, 0.5884], ["N", 0.6664, 0.1698, 0.5884], ["N", 0.8308, 0.5001, 0.5886], ["N", 0.9972, 0.8333, 0.5897], ["N", 0.9965, 0.3337, 0.5895], ["Ga", 0.1658, 0.6671, 0.5468], ["Ga", 0.332, 1.0, 0.547], ["Ga", 0.1666, 0.1671, 0.5477], ["Ga", 0.3333, 0.4988, 0.5471], ["Ga", 0.4999, 0.8335, 0.5462], ["Ga", 0.4992, 0.3334, 0.5478], ["Ga", 0.6658, 0.6657, 0.5471], ["Ga", 0.8333, 0.0003, 0.5467], ["Ga", 0.6676, 0.1678, 0.5467], ["Ga", 0.8331, 0.5, 0.5469], ["Ga", 0.9997, 0.8333, 0.5475], ["Ga", 0.9999, 0.3335, 0.5475], ["N", 0.0, 0.5, 0.5331], ["N", 0.1667, 0.8333, 0.5331], ["N", 0.0, 0.0, 0.5331], ["N", 0.1667, 0.3333, 0.5331], ["N", 0.3333, 0.6667, 0.5331], ["N", 0.3333, 0.1667, 0.5331], ["N", 0.5, 0.5, 0.5331], ["N", 0.6667, 0.8333, 0.5331], ["N", 0.5, 0.0, 0.5331], ["N", 0.6667, 0.3333, 0.5331], ["N", 0.8333, 0.6667, 0.5331], ["N", 0.8333, 0.1667, 0.5331], ["Ga", 0.0, 0.5, 0.4911], ["Ga", 0.1667, 0.8333, 0.4911], ["Ga", 0.0, 0.0, 0.4911], ["Ga", 0.1667, 0.3333, 0.4911], ["Ga", 0.3333, 0.6667, 0.4911], ["Ga", 0.3333, 0.1667, 0.4911], ["Ga", 0.5, 0.5, 0.4911], ["Ga", 0.6667, 0.8333, 0.4911], ["Ga", 0.5, 0.0, 0.4911], ["Ga", 0.6667, 0.3333, 0.4911], ["Ga", 0.8333, 0.6667, 0.4911], ["Ga", 0.8333, 0.1667, 0.4911], ["N", 0.1667, 0.6667, 0.4773], ["N", 0.3333, 1.0, 0.4773], ["N", 0.1667, 0.1667, 0.4773], ["N", 0.3333, 0.5, 0.4773], ["N", 0.5, 0.8333, 0.4773], ["N", 0.5, 0.3333, 0.4773], ["N", 0.6667, 0.6667, 0.4773], ["N", 0.8333, 1.0, 0.4773], ["N", 0.6667, 0.1667, 0.4773], ["N", 0.8333, 0.5, 0.4773], ["N", 0.0, 0.8333, 0.4773], ["N", 1.0, 0.3333, 0.4773], ["Ga", 0.1667, 0.6667, 0.4353], ["Ga", 0.3333, 1.0, 0.4353], ["Ga", 0.1667, 0.1667, 0.4353], ["Ga", 0.3333, 0.5, 0.4353], ["Ga", 0.5, 0.8333, 0.4353], ["Ga", 0.5, 0.3333, 0.4353], ["Ga", 0.6667, 0.6667, 0.4353], ["Ga", 0.8333, 1.0, 0.4353], ["Ga", 0.6667, 0.1667, 0.4353], ["Ga", 0.8333, 0.5, 0.4353], ["Ga", 0.0, 0.8333, 0.4353], ["Ga", 1.0, 0.3333, 0.4353], ["N", 0.0, 0.5, 0.4216], ["N", 0.1667, 0.8333, 0.4216], ["N", 0.0, 0.0, 0.4216], ["N", 0.1667, 0.3333, 0.4216], ["N", 0.3333, 0.6667, 0.4216], ["N", 0.3333, 0.1667, 0.4216], ["N", 0.5, 0.5, 0.4216], ["N", 0.6667, 0.8333, 0.4216], ["N", 0.5, 0.0, 0.4216], ["N", 0.6667, 0.3333, 0.4216], ["N", 0.8333, 0.6667, 0.4216], ["N", 0.8333, 0.1667, 0.4216], ["Ga", 0.0, 0.5, 0.3795], ["Ga", 0.1667, 0.8333, 0.3795], ["Ga", 0.0, 0.0, 0.3795], ["Ga", 0.1667, 0.3333, 0.3795], ["Ga", 0.3333, 0.6667, 0.3795], ["Ga", 0.3333, 0.1667, 0.3795], ["Ga", 0.5, 0.5, 0.3795], ["Ga", 0.6667, 0.8333, 0.3795], ["Ga", 0.5, 0.0, 0.3795], ["Ga", 0.6667, 0.3333, 0.3795], ["Ga", 0.8333, 0.6667, 0.3795], ["Ga", 0.8333, 0.1667, 0.3795], ["N", 0.1667, 0.6667, 0.3658], ["N", 0.3333, 1.0, 0.3658], ["N", 0.1667, 0.1667, 0.3658], ["N", 0.3333, 0.5, 0.3658], ["N", 0.5, 0.8333, 0.3658], ["N", 0.5, 0.3333, 0.3658], ["N", 0.6667, 0.6667, 0.3658], ["N", 0.8333, 1.0, 0.3658], ["N", 0.6667, 0.1667, 0.3658], ["N", 0.8333, 0.5, 0.3658], ["N", 0.0, 0.8333, 0.3658], ["N", 1.0, 0.3333, 0.3658], ["H", 0.3333, 1.0, 0.3439], ["H", 0.1667, 0.1667, 0.3439], ["H", 0.3333, 0.5, 0.3439], ["H", 0.5, 0.8333, 0.3439], ["H", 0.6667, 0.6667, 0.3439], ["H", 0.6667, 0.1667, 0.3439], ["H", 0.8333, 0.5, 0.3439], ["H", 0.0, 0.8333, 0.3439], ["H", 1.0, 0.3333, 0.3439], ["Ga", 0.0052, 0.4975, 0.9988], ["Ga", 0.1726, 0.8334, 0.0025], ["Ga", 0.001, 0.9979, 0.0024], ["Ga", 0.1707, 0.3343, 0.0], ["Ga", 0.3356, 0.6646, 0.9971], ["Ga", 0.3352, 0.1682, 0.0015], ["Ga", 0.5053, 0.5023, 0.0003], ["Ga", 0.6676, 0.832, 0.9978], ["Ga", 0.5034, 0.0001, 0.9994], ["Ga", 0.6689, 0.3348, 0.0], ["Ga", 0.8382, 0.6699, 0.0011], ["Ga", 0.8362, 0.1674, 0.0003], ["N", 0.1716, 0.6648, 0.0136], ["N", 0.3391, 0.0033, 0.0141], ["N", 0.1686, 0.1676, 0.0145], ["N", 0.3378, 0.5012, 0.0129], ["N", 0.501, 0.8317, 0.0124], ["N", 0.5025, 0.3355, 0.014], ["N", 0.6696, 0.6681, 0.0138], ["N", 0.8321, 0.9975, 0.0133], ["N", 0.6685, 0.1675, 0.0137], ["N", 0.8382, 0.501, 0.0127], ["N", 0.0049, 0.8331, 0.0153], ["N", 0.0041, 0.3319, 0.0142], ["Ga", 0.1676, 0.6656, 0.0554], ["Ga", 0.3348, 0.0007, 0.056], ["Ga", 0.167, 0.1674, 0.0561], ["Ga", 0.3339, 0.5007, 0.0552], ["Ga", 0.4998, 0.8326, 0.0548], ["Ga", 0.5006, 0.3341, 0.0559], ["Ga", 0.6669, 0.6673, 0.0557], ["Ga", 0.8322, 0.9993, 0.0555], ["Ga", 0.6666, 0.1666, 0.0555], ["Ga", 0.8345, 0.5001, 0.0552], ["Ga", 0.0005, 0.8331, 0.0565], ["Ga", 0.0006, 0.3332, 0.0557], ["N", 0.0, 0.5, 0.0695], ["N", 0.1667, 0.8333, 0.0695], ["N", 0.0, 0.0, 0.0695], ["N", 0.1667, 0.3333, 0.0695], ["N", 0.3333, 0.6667, 0.0695], ["N", 0.3333, 0.1667, 0.0695], ["N", 0.5, 0.5, 0.0695], ["N", 0.6667, 0.8333, 0.0695], ["N", 0.5, 0.0, 0.0695], ["N", 0.6667, 0.3333, 0.0695], ["N", 0.8333, 0.6667, 0.0695], ["N", 0.8333, 0.1667, 0.0695], ["Ga", 0.0, 0.5, 0.1116], ["Ga", 0.1667, 0.8333, 0.1116], ["Ga", 0.0, 0.0, 0.1116], ["Ga", 0.1667, 0.3333, 0.1116], ["Ga", 0.3333, 0.6667, 0.1116], ["Ga", 0.3333, 0.1667, 0.1116], ["Ga", 0.5, 0.5, 0.1116], ["Ga", 0.6667, 0.8333, 0.1116], ["Ga", 0.5, 0.0, 0.1116], ["Ga", 0.6667, 0.3333, 0.1116], ["Ga", 0.8333, 0.6667, 0.1116], ["Ga", 0.8333, 0.1667, 0.1116], ["N", 0.1667, 0.6667, 0.1253], ["N", 0.3333, 1.0, 0.1253], ["N", 0.1667, 0.1667, 0.1253], ["N", 0.3333, 0.5, 0.1253], ["N", 0.5, 0.8333, 0.1253], ["N", 0.5, 0.3333, 0.1253], ["N", 0.6667, 0.6667, 0.1253], ["N", 0.8333, 1.0, 0.1253], ["N", 0.6667, 0.1667, 0.1253], ["N", 0.8333, 0.5, 0.1253], ["N", 0.0, 0.8333, 0.1253], ["N", 1.0, 0.3333, 0.1253], ["Ga", 0.1667, 0.6667, 0.1674], ["Ga", 0.3333, 1.0, 0.1674], ["Ga", 0.1667, 0.1667, 0.1674], ["Ga", 0.3333, 0.5, 0.1674], ["Ga", 0.5, 0.8333, 0.1674], ["Ga", 0.5, 0.3333, 0.1674], ["Ga", 0.6667, 0.6667, 0.1674], ["Ga", 0.8333, 1.0, 0.1674], ["Ga", 0.6667, 0.1667, 0.1674], ["Ga", 0.8333, 0.5, 0.1674], ["Ga", 0.0, 0.8333, 0.1674], ["Ga", 1.0, 0.3333, 0.1674], ["N", 0.0, 0.5, 0.1811], ["N", 0.1667, 0.8333, 0.1811], ["N", 0.0, 0.0, 0.1811], ["N", 0.1667, 0.3333, 0.1811], ["N", 0.3333, 0.6667, 0.1811], ["N", 0.3333, 0.1667, 0.1811], ["N", 0.5, 0.5, 0.1811], ["N", 0.6667, 0.8333, 0.1811], ["N", 0.5, 0.0, 0.1811], ["N", 0.6667, 0.3333, 0.1811], ["N", 0.8333, 0.6667, 0.1811], ["N", 0.8333, 0.1667, 0.1811], ["Ga", 0.0, 0.5, 0.2231], ["Ga", 0.1667, 0.8333, 0.2231], ["Ga", 0.0, 0.0, 0.2231], ["Ga", 0.1667, 0.3333, 0.2231], ["Ga", 0.3333, 0.6667, 0.2231], ["Ga", 0.3333, 0.1667, 0.2231], ["Ga", 0.5, 0.5, 0.2231], ["Ga", 0.6667, 0.8333, 0.2231], ["Ga", 0.5, 0.0, 0.2231], ["Ga", 0.6667, 0.3333, 0.2231], ["Ga", 0.8333, 0.6667, 0.2231], ["Ga", 0.8333, 0.1667, 0.2231], ["N", 0.1667, 0.6667, 0.2369], ["N", 0.3333, 1.0, 0.2369], ["N", 0.1667, 0.1667, 0.2369], ["N", 0.3333, 0.5, 0.2369], ["N", 0.5, 0.8333, 0.2369], ["N", 0.5, 0.3333, 0.2369], ["N", 0.6667, 0.6667, 0.2369], ["N", 0.8333, 1.0, 0.2369], ["N", 0.6667, 0.1667, 0.2369], ["N", 0.8333, 0.5, 0.2369], ["N", 0.0, 0.8333, 0.2369], ["N", 1.0, 0.3333, 0.2369], ["H", 0.3333, 1.0, 0.2588], ["H", 0.1667, 0.1667, 0.2588], ["H", 0.3333, 0.5, 0.2588], ["H", 0.5, 0.8333, 0.2588], ["H", 0.6667, 0.6667, 0.2588], ["H", 0.6667, 0.1667, 0.2588], ["H", 0.8333, 0.5, 0.2588], ["H", 0.0, 0.8333, 0.2588], ["H", 1.0, 0.3333, 0.2588], ["Sc", 0.071, 0.2087, 0.7248], ["O", 0.9978, 0.5564, 0.7539], ["Ga", 0.3309, 0.9351, 0.7805], ["O", 0.1736, 0.5042, 0.6881], ["O", 0.4916, 0.6026, 0.6985], ["Sc", 0.0307, 0.9676, 0.7717], ["O", 0.4492, 0.1147, 0.7597], ["Sc", 0.9162, 0.8613, 0.8338], ["O", 0.7398, 0.5585, 0.6941], ["O", 0.6475, 0.3252, 0.9607], ["O", 0.1841, 0.327, 0.9596], ["Sc", 0.3206, 0.4514, 0.6728], ["O", 0.6413, 0.0167, 0.9076], ["O", 0.0202, 0.9949, 0.9633], ["O", 0.7269, 0.6487, 0.9053], ["Ga", 0.8985, 0.677, 0.8909], ["O", 0.641, 0.3175, 0.8052], ["O", 0.6565, 0.7599, 0.7443], ["O", 0.5004, 0.3818, 0.7495], ["O", 0.873, 0.9605, 0.7992], ["O", 0.1164, 0.485, 0.9067], ["O", 0.1744, 0.89, 0.7592], ["Sc", 0.9156, 0.1484, 0.8249], ["O", 0.8366, 0.1822, 0.9612], ["Sc", 0.1599, 0.6527, 0.9337], ["O", 0.5234, 0.5059, 0.959], ["O", 0.5608, 0.8371, 0.7951], ["O", 0.9422, 0.4823, 0.8076], ["Sc", 0.3543, 0.1968, 0.7244], ["O", 0.0668, 0.3653, 0.7435], ["Ga", 0.8123, 0.4942, 0.6616], ["Sc", 0.7811, 0.4844, 0.8308], ["Sc", 0.493, 0.2777, 0.8769], ["O", 0.1637, 0.9984, 0.9208], ["O", 0.6492, 0.8322, 0.6409], ["O", 0.161, 0.3525, 0.6431], ["Sc", 0.7294, 0.9611, 0.7701], ["O", 0.5998, 0.4637, 0.8568], ["O", 0.9803, 0.9929, 0.6427], ["Sc", 0.1001, 0.059, 0.8828], ["O", 0.1172, 0.9438, 0.8108], ["O", 0.7575, 0.3189, 0.7465], ["O", 0.1073, 0.6966, 0.7056], ["O", 0.337, 0.6502, 0.9568], ["Ga", 0.8492, 0.0166, 0.6645], ["Sc", 0.1646, 0.5674, 0.7293], ["O", 0.8747, 0.6757, 0.8143], ["O", 0.8462, 0.7096, 0.9622], ["O", 0.5096, 0.0079, 0.64], ["O", 0.1601, 0.8315, 0.644], ["O", 0.2968, 0.1353, 0.8637], ["O", 0.7319, 0.8675, 0.6908], ["O", 0.3261, 0.1426, 0.6443], ["O", 0.3433, 0.2467, 0.805], ["O", 0.0043, 0.0693, 0.8489], ["Ga", 0.6849, 0.6744, 0.942], ["O", 0.2432, 0.0164, 0.7029], ["O", 0.6484, 0.8078, 0.958], ["O", 0.0118, 0.6985, 0.921], ["O", 0.3682, 0.6679, 0.7422], ["Sc", 0.5715, 0.6167, 0.8715], ["O", 0.6754, 0.0227, 0.8429], ["O", 0.899, 0.2655, 0.858], ["Ga", 0.2805, 0.0819, 0.8262], ["Sc", 0.9885, 0.3374, 0.6666], ["Sc", 0.3551, 0.4953, 0.9311], ["Sc", 0.0021, 0.3121, 0.9357], ["Sc", 0.1838, 0.6817, 0.6668], ["O", 0.4435, 0.6637, 0.8405], ["O", 0.7192, 0.7844, 0.851], ["Sc", 0.922, 0.3536, 0.775], ["O", 0.0641, 0.2843, 0.7992], ["Sc", 0.5032, 0.1636, 0.662], ["O", 0.4865, 0.6593, 0.9087], ["O", 0.8336, 0.2917, 0.9098], ["O", 0.3304, 0.8278, 0.9162], ["O", 0.3338, 0.6797, 0.6393], ["O", 0.3341, 0.1793, 0.961], ["O", 0.0343, 0.4869, 0.9606], ["O", 0.5029, 0.1828, 0.9159], ["O", 0.928, 0.7804, 0.7473], ["O", 0.4208, 0.3728, 0.9105], ["O", 0.1873, 0.1676, 0.7562], ["Ga", 0.2291, 0.3054, 0.7859], ["O", 0.8022, 0.6383, 0.6416], ["Ga", 0.0987, 0.846, 0.7213], ["Sc", 0.3405, 0.9934, 0.9331], ["O", 0.8947, 0.5327, 0.8696], ["Ga", 0.0272, 0.8407, 0.9453], ["Ga", 0.4919, 0.8407, 0.6523], ["O", 0.9802, 0.8773, 0.6956], ["Sc", 0.4845, 0.5571, 0.7424], ["O", 0.4903, 0.5117, 0.6446], ["Ga", 0.8346, 0.8464, 0.7222], ["Ga", 0.498, 0.2844, 0.7816], ["Sc", 0.6574, 0.6567, 0.6693], ["Ga", 0.4971, 0.3211, 0.9413], ["O", 0.6171, 0.997, 0.7375], ["O", 0.5299, 0.1981, 0.7035], ["O", 0.9874, 0.8475, 0.8734], ["O", 0.2734, 0.3025, 0.704], ["Sc", 0.374, 0.6627, 0.7988], ["O", 0.6235, 0.2163, 0.8585], ["O", 0.5055, 0.9991, 0.9593], ["Sc", 0.5089, 0.8353, 0.929], ["O", 0.3581, 0.49, 0.7802], ["Sc", 0.8384, 0.4971, 0.723], ["Sc", 0.5274, 0.8097, 0.7162], ["Sc", 0.1351, 0.9795, 0.6651], ["Ga", 0.7228, 0.1391, 0.8768], ["Ga", 0.6062, 0.1556, 0.735], ["O", 0.1802, 0.8356, 0.9629], ["O", 0.9602, 0.1667, 0.6893], ["Ga", 0.1581, 0.1489, 0.9432], ["O", 0.7648, 0.1509, 0.7936], ["O", 0.4178, 0.0331, 0.8145], ["Sc", 0.0304, 0.6755, 0.7894], ["O", 0.8365, 0.1575, 0.6426], ["O", 0.9106, 0.02, 0.7433], ["O", 0.6651, 0.3322, 0.6429], ["O", 0.4053, 0.8221, 0.6867], ["O", 0.9956, 0.5166, 0.6426], ["Ga", 0.9601, 0.4178, 0.882], ["Sc", 0.6753, 0.1733, 0.9376], ["Ga", 0.6027, 0.8368, 0.834], ["O", 0.8716, 0.4085, 0.6897], ["O", 0.0735, 0.187, 0.9128], ["O", 0.2501, 0.7478, 0.7933], ["Ga", 0.6198, 0.1438, 0.82]]}, "definitions": "The barrier for holes is the channel's valence edge less the insulator's, and that for electrons is the insulator's conduction edge less the channel's. By our own rule, the glass's valence edge passes over one filled level for every 20 anions, which in oxides usually puts it 0.2 to 0.7 eV under the highest, and with nitrogen can put it further. Its conduction edge passes over up to as many empty levels that are spread over fewer than ten atoms.", "run_times": ["r²SCAN and HSE06 on the channel's crystal (4 atoms): 11 s on 16 vCPUs (Intel Xeon).", "melt, quench and vibrations of the glass with PET-MAD, 6 runs (115 atoms): 1,354 to 2,599 s each on 4 vCPUs (AMD EPYC, Intel Xeon).", "r²SCAN relaxation of the glass in the DFT code, 6 runs (115 atoms): 100 to 635 s each on 16 vCPUs (AMD EPYC, Intel Xeon).", "levels of the glass in the DFT code, once with HSE06 and twice with dielectric-dependent PBE0, 6 runs (115 atoms): 388 to 642 s each on 16 vCPUs (AMD EPYC).", "melt and quench of the insulator on the channel with PET-MAD, 10 runs (297 atoms): 1,052 to 3,020 s each on 16 vCPUs (AMD EPYC, Intel Xeon).", "r²SCAN relaxation of the stack in the DFT code, 10 runs (387 atoms): 368 to 749 s each on 16 vCPUs (AMD EPYC, Intel Xeon)."]}